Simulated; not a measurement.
{"formula": "NaCu2U2S6", "space_group": "P-1", "property": "magnetic ground state among collinear orders", "method": {"name": "r²SCAN", "program": "dft", "known_error": "On compounds of Ce, Yb and the actinides in our tests, it told rightly whether a magnet has a net moment or is an antiferromagnet in 29 of 41, and gave moments to 30 of 43 that have no magnetic order. Its competing phases and elements may have used any of our builds. Put on one zero, their energies agreed within 0.13 meV per atom in nine of ten, but about one magnetic run in fifty ended in another state."}, "notes": ["The moments are spins alone, and a site's is that within a sphere whose radius is about 0.4 of its atom's shortest bond.", "A label such as S1 counts that element's sites, in the structure's order.", "The values with spin–orbit coupling rest on a further run, with no atom moved and the spins started along c. All the others leave it out. A small change in an actinide's spin doesn't show that the coupling matters little.", "A partly filled 5f shell has several states in r²SCAN, and a calculation can end in one that is up to 0.1 eV per atom above the lowest, with another gap and another ranking of the magnetic orders.", "The moments on uranium are the spins alone, without the orbital moment, which opposes the spin and is usually as large or larger. The real moments on uranium, and their order, may be quite different, or they may vanish.", "r²SCAN puts the filled 5f levels of uranium too high and the empty ones too low, so the real gap may be much wider than r²SCAN's."], "caution": "Some of these results are doubtful; see the notes after them.", "structure": {"cell": {"a": 6.837, "b": 6.862, "c": 7.156, "alpha": 62.81, "beta": 62.54, "gamma": 63.56}, "sites": [["Na", "1a", 0, 0, 0], ["Cu", "2i", 0.45, 0.7916, 0.6208], ["U", "2i", 0.3245, 0.3332, 0.0019], ["S", "2i", 0.0964, 0.7223, 0.7637], ["S", "2i", 0.2947, 0.5433, 0.2493], ["S", "2i", 0.4379, 0.0601, 0.7589]], "relaxed_in": "r²SCAN", "starting_structure": "a calculated one from the Alexandria database"}, "values": {"magnetic_order": "ferromagnetic", "kind_of_order_is_decided_in_this_method": false, "net_moment_μB_per_formula_unit": 3.0, "magnetisation_T": 0.14, "site_moments_μB": {"Cu": -0.06, "U": 1.6, "S1": -0.06, "S2": -0.08, "S3": -0.06}, "with_spin_orbit": {"sizes_of_spin_moments_μB": {"U": 1.46}, "net_spin_moment_μB_per_formula_unit": 2.79}, "without_it_on_the_same_k_points": {"sizes_of_spin_moments_μB": {"U": 1.6}, "net_spin_moment_μB_per_formula_unit": 3.0}, "list_of_orders": [{"order": "spins opposed in none of the U–U pairs at 3.97 Å, none at 3.99 Å, none at 4.12 Å and all at 6.05 Å", "energy_meV_per_magnetic_atom": -0.3}, {"order": "spins opposed in none of the U–U pairs at 3.97 Å, none at 3.99 Å, none at 4.12 Å and half at 6.05 Å", "energy_meV_per_magnetic_atom": -0.2}, {"order": "parallel spins", "energy_meV_per_magnetic_atom": 0}, {"order": "spins opposed in none of the U–U pairs at 3.97 Å, all at 3.99 Å, none at 4.12 Å and all at 6.05 Å", "energy_meV_per_magnetic_atom": 0.7}, {"order": "spins opposed in all of the U–U pairs at 3.97 Å, all at 3.99 Å, none at 4.12 Å and none at 6.05 Å", "energy_meV_per_magnetic_atom": 19.7}]}, "ground_state": {"method": "r²SCAN", "program": "dft", "energy_above_hull_meV_per_atom": 26}, "notes_on_the_results": {"notes": ["By their coarse meshes of k-points, the list's energies can be several meV off.", "The magnetic order is undecided, since the lowest states are too close to rank with confidence. One of them has opposed spins and no net moment, and the values are for another.", "No state is clearly lower than this one, of those found from 18 collinear starts. The list's distances and energies, per U, are from rougher runs with fewer k-points, on the structure relaxed from parallel spins. With the full k-points, and relaxed only where that promised a gain, the best other state lies 0.3 meV per U lower. That is so slight that parallel spins are shown by convention. The list leaves out further states, from +0.9 up."]}}